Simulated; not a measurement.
{"formula": "Ba2MnS3", "space_group": "Pnma", "property": "surface energy and band edges", "of": {"face": "(1 0 0)", "termination": "Ba, with S (out of MnS) at 0.41 Å, Ba at 1.41 Å, S at 2.09 Å, Mn (out of MnS) at 2.57 Å and S at 3.63 Å beneath it as cut"}, "method": {"name": "r²SCAN+rVV10 on a slab, with HSE06 for the band edges that are marked so", "program": "dft", "known_error": "Magnets with a gap are untested, and on ten faces of other crystals ionisation energies were on average 0.8 eV too low in r²SCAN and 0.4 eV off in HSE06, and up to 1.7 and 1.1 too low."}, "notes": ["Those differ slightly, which adds to the error of any difference between the runs, and can by itself fail a check.", "The slab was started in the crystal's magnetic order, and no other was tried at the face.", "The band edges are the crystal's own, and leave out the face's states in the gap.", "The moments are sizes, for each element's outermost atoms, however deep those lie. Each is within a sphere whose radius is about 0.4 of its atom's shortest bond, so a change in that bond at the face changes the value by that alone.", "The cut isn't flat, but goes round some atoms.", "The cut breaks 16.4 Ba–S (3.16 to 3.29 Å) bonds per nm², for the two new faces together.", "The slab's atoms weren't shaken in DFT, so any distortion that orders the orbitals at the face may have been missed. In our tests with a U on six faces whose ions have a choice of orbitals, shaking lowered two surface energies, by 12 and 23%.", "The slab is bare and stoichiometric. A learned potential (PET-OMat) chose its cut and starting positions, from which r²SCAN+rVV10 relaxed it, with its middle held. A reconstruction may have been missed.", "The remaining notes are on the crystal's structure and ground state.", "Without a U, the gap in r²SCAN+rVV10 of a compound with moments on an open d shell can be several times too narrow.", "r²SCAN+rVV10 can choose the wrong magnetic order, or give one to a crystal that really has none."], "caution": "Some of these results are doubtful; see the notes after them.", "structure": {"cell": {"a": 8.795, "b": 4.295, "c": 17.057}, "sites": [["Ba", "4c", 0.0814, 0.25, 0.2131], ["Ba", "4c", 0.2417, 0.25, 0.9557], ["Mn", "4c", 0.1267, 0.25, 0.6326], ["S", "4c", -0.0053, 0.25, 0.3989], ["S", "4c", 0.1808, 0.25, 0.7709], ["S", "4c", 0.372, 0.25, 0.5723]], "relaxed_in": "r²SCAN+rVV10", "starting_structure": "a measured one from the Crystallography Open Database", "slab": {"atoms": 144, "thickness_A": 26.4, "surface_cell": {"a": 8.59, "b": 17.06, "gamma": 90.0}}}, "values": {"surface_energy_J_per_m2": 0.82, "ionisation_energy_eV": 2.58, "electron_affinity_eV": 0.61, "ionisation_energy_hse06_eV": 3.04, "electron_affinity_hse06_eV": 0.26, "gap_at_face_eV": 1.5, "empty_surface_states_below_conduction_bottom_eV": 0.47, "tensile_surface_stress_averaged_over_directions_N_per_m": 0.0, "outer_atoms_move_out_from_slab_middle_A": {"Ba": -0.21}, "moment_within_spheres_of_topmost_atoms_μB": {"Mn": 4.06}, "their_moment_within_spheres_in_the_crystal_μB": {"Mn": 4.09}}, "ground_state": {"method": "r²SCAN+rVV10", "program": "dft", "energy_above_hull_meV_per_atom": 0, "magnetic_order": "antiferromagnetic"}, "notes_on_the_results": {"notes": ["The lowest of the face's empty states lies only 1.08 eV under the vacuum level, and so may reach well outside the face."]}, "run_times": {"this_property": ["The learned potential PET-OMat, first guess at the structure, which DFT may not use (48 atoms): 7 s on 4 vCPUs (AMD EPYC).", "The learned potential PET-OMat, screening and relaxations of candidate slabs, 4 runs: from 1.7 min (at most 96 atoms, 1 face) to 8.3 min (at most 200 atoms, 8 faces) on 16 vCPUs (AMD EPYC), summing to 18 min.", "r²SCAN+rVV10 single point, 16 runs (spin-polarised): from 25 s (48 atoms, 18 k-points) to 10 min (144 atoms, 6 k-points, cell with vacuum) on 16 vCPUs (AMD EPYC), summing to 40 min.", "r²SCAN+rVV10 relaxation in a fixed cell, 8 runs (spin-polarised, cell with vacuum): from 42 s (48 atoms, 4 k-points, 4 steps) to 5.0 min (144 atoms, 2 k-points, 5 steps) on 16 vCPUs (AMD EPYC), summing to 20 min.", "r²SCAN+rVV10 single point with band energies, 5 runs (spin-polarised): from 24 s (48 atoms, 8 k-points, bands at 1 k-point) to 24 min (144 atoms, 6 k-points, bands at 14 k-points, cell with vacuum) on 16 vCPUs (AMD EPYC), summing to 55 min.", "HSE06 single point (48 atoms, 4 k-points, spin-polarised): 33 s on 32 vCPUs (AMD EPYC).", "HSE06 single point, 4 runs (spin-polarised, cell with vacuum): from 33 min (48 atoms, 4 k-points) to 2.7 h (96 atoms, 2 k-points) on 32 vCPUs, summing to 7.9 h.", "Together these used 287 vCPU-hours.", "These runs were for 4 cuts of its faces together."]}}